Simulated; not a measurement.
{"series": "S on N in AlN", "what_changes": "the dopant's concentration, and with it the shape of its ordered array", "about": "These values are gathered from the members' own records, and the series may have further members that aren't given here. A pair of members is compared in the methods that have both. The methods disagree on it if two put it in opposite orders, each by more than any stated margin, and it's otherwise too close to tell if one is within that margin. Signs are counted likewise. A percentage is null where the mean size is within the margin. Agreement between methods doesn't show that they're right.", "quantities": [{"quantity": "free electrons for each dopant, with holes negative", "methods_and_checks": ["Plane-wave PAW calculations in VASP 6.6.1 (our patched build) of ordered supercells with the undoped lattice, on r²SCAN's structures (with rVV10 in a layered host), with no spin–orbit coupling. Our own script unfolds their bands onto the host's."], "members": [{"member": "1.39% of the N sites (6.7×10²⁰ cm⁻³)", "note": "It lowers its site's symmetry to the point group m. In r²SCAN, TASK and LAK it has a moment. In r²SCAN, TASK and LAK other states lie between the host's edges, so the cell's own gap is narrower.", "r²SCAN": 0.0, "TASK": 0.0, "LAK": 0.0}, {"member": "2.78% of the N sites (1.3×10²¹ cm⁻³)", "note": "It lowers its site's symmetry to the point group m. In HSE06, r²SCAN, TASK and LAK it has a moment. In r²SCAN a band edge isn't well defined. In HSE06, TASK and LAK other states lie between the host's edges, so the cell's own gap is narrower.", "HSE06": 0.0, "r²SCAN": 0.0, "TASK": 0.0, "LAK": 0.0}, {"member": "6.25% of the N sites (3.0×10²¹ cm⁻³)", "note": "In HSE06, r²SCAN, TASK and LAK it has a moment. In r²SCAN and TASK a band edge isn't well defined. In HSE06 and LAK other states lie between the host's edges, so the cell's own gap is narrower.", "HSE06": 0.0, "r²SCAN": 0.0, "TASK": 0.0, "LAK": 0.0}], "agreement": {"margin": 0.15, "all methods": {"on_each_member's_sign": {"agree": 0, "disagree": 0, "too_close_to_tell": 3}, "on_each_pair's_order": {"agree": 0, "disagree": 0, "too_close_to_tell": 3}}, "TASK against r²SCAN": {"on_each_member's_sign": {"agree": 0, "disagree": 0, "too_close_to_tell": 3}, "on_each_pair's_order": {"agree": 0, "disagree": 0, "too_close_to_tell": 3}, "mean_difference": 0.0, "mean_absolute_difference_as_percent_of_the_mean_size": null, "mean_absolute_difference_in_changes_between_members_as_percent_of_their_mean_size": null}, "LAK against r²SCAN": {"on_each_member's_sign": {"agree": 0, "disagree": 0, "too_close_to_tell": 3}, "on_each_pair's_order": {"agree": 0, "disagree": 0, "too_close_to_tell": 3}, "mean_difference": 0.0, "mean_absolute_difference_as_percent_of_the_mean_size": null, "mean_absolute_difference_in_changes_between_members_as_percent_of_their_mean_size": null}, "HSE06 against r²SCAN": {"on_each_member's_sign": {"agree": 0, "disagree": 0, "too_close_to_tell": 2}, "on_each_pair's_order": {"agree": 0, "disagree": 0, "too_close_to_tell": 1}, "mean_difference": 0.0, "mean_absolute_difference_as_percent_of_the_mean_size": null, "mean_absolute_difference_in_changes_between_members_as_percent_of_their_mean_size": null}}}, {"quantity": "the gap between the cell's own filled and empty bands, at the undoped lattice, in eV", "methods_and_checks": ["Plane-wave PAW calculations in VASP 6.6.1 (our patched build) of ordered supercells with the undoped lattice, on r²SCAN's structures (with rVV10 in a layered host), with no spin–orbit coupling. Our own script unfolds their bands onto the host's. It's over the k-points that were run, and counts the dopant's own bands. It's negative where they overlap, and isn't given where the carriers are clearly free or a band is partly filled."], "members": [{"member": "1.39% of the N sites (6.7×10²⁰ cm⁻³)", "note": "It lowers its site's symmetry to the point group m. In r²SCAN, TASK and LAK it has a moment. In r²SCAN, TASK and LAK other states lie between the host's edges, so the cell's own gap is narrower.", "r²SCAN": 0.836, "TASK": 1.412, "LAK": 1.23}, {"member": "2.78% of the N sites (1.3×10²¹ cm⁻³)", "note": "It lowers its site's symmetry to the point group m. In HSE06, r²SCAN, TASK and LAK it has a moment. In r²SCAN a band edge isn't well defined. In HSE06, TASK and LAK other states lie between the host's edges, so the cell's own gap is narrower.", "HSE06": 1.27, "r²SCAN": 0.851, "TASK": 1.439, "LAK": 1.246}, {"member": "6.25% of the N sites (3.0×10²¹ cm⁻³)", "note": "In HSE06, r²SCAN, TASK and LAK it has a moment. In r²SCAN and TASK a band edge isn't well defined. In HSE06 and LAK other states lie between the host's edges, so the cell's own gap is narrower.", "HSE06": 1.454, "r²SCAN": 1.064, "TASK": 1.497, "LAK": 1.377}], "agreement": {"margin": 0.01, "all methods": {"on_each_member's_sign": {"agree": 3, "disagree": 0}, "on_each_pair's_order": {"agree": 3, "disagree": 0}}, "TASK against r²SCAN": {"on_each_member's_sign": {"agree": 3, "disagree": 0}, "on_each_pair's_order": {"agree": 3, "disagree": 0}, "mean_difference": 0.532, "mean_absolute_difference_as_percent_of_the_mean_size": 58.1, "mean_absolute_difference_in_changes_between_members_as_percent_of_their_mean_size": 68.0}, "LAK against r²SCAN": {"on_each_member's_sign": {"agree": 3, "disagree": 0}, "on_each_pair's_order": {"agree": 3, "disagree": 0}, "mean_difference": 0.367, "mean_absolute_difference_as_percent_of_the_mean_size": 40.1, "mean_absolute_difference_in_changes_between_members_as_percent_of_their_mean_size": 36.0}, "HSE06 against r²SCAN": {"on_each_member's_sign": {"agree": 2, "disagree": 0}, "on_each_pair's_order": {"agree": 1, "disagree": 0}, "mean_difference": 0.404, "mean_absolute_difference_as_percent_of_the_mean_size": 42.2, "mean_absolute_difference_in_changes_between_members_as_percent_of_their_mean_size": 13.6}}}, {"quantity": "the change in the gap between the host's band edges, at the undoped lattice, in eV", "methods_and_checks": ["Plane-wave PAW calculations in VASP 6.6.1 (our patched build) of ordered supercells with the undoped lattice, on r²SCAN's structures (with rVV10 in a layered host), with no spin–orbit coupling. Our own script unfolds their bands onto the host's. None of these functionals has the carriers' dynamical screening, which narrows a real doped crystal's gap, and only the hybrid has part of their exchange. The gap's narrowing by carriers missed our check: for Si in β-Ga₂O₃ and Zn in GaAs, HSE06 gave only about 12% of that inferred from measurements, and the meta-GGAs about 5%. For 11 isovalent dopants in tetrahedral hosts and In₂O₃, HSE06's change of gap, with the lattice free, always had the measured sign, and a median error of 0.02 eV, or 18% (15 to 34% in the meta-GGAs). It missed our check on the differences between one host's dopants. The array's shape matters. For 147 dopants in two shapes of cell, scaled to one concentration, r²SCAN's change of gap differed by a median of 0.012 eV (28% of it), and for one in ten by over 0.04 eV, or more than its own size. The edges are the host's own, at Γ and at Γ, and each is the mean of any states that the dopant splits, at one k-point of the cell. Its own states, a split-off one or another valley may lie further into the gap."], "members": [{"member": "1.39% of the N sites (6.7×10²⁰ cm⁻³)", "note": "It lowers its site's symmetry to the point group m. In r²SCAN, TASK and LAK it has a moment. In r²SCAN, TASK and LAK other states lie between the host's edges, so the cell's own gap is narrower.", "r²SCAN": 0.053, "TASK": 0.035, "LAK": 0.044}, {"member": "2.78% of the N sites (1.3×10²¹ cm⁻³)", "note": "It lowers its site's symmetry to the point group m. In HSE06, r²SCAN, TASK and LAK it has a moment. In r²SCAN a band edge isn't well defined. In HSE06, TASK and LAK other states lie between the host's edges, so the cell's own gap is narrower.", "HSE06": 0.061, "TASK": 0.049, "LAK": 0.062}, {"member": "6.25% of the N sites (3.0×10²¹ cm⁻³)", "note": "In HSE06, r²SCAN, TASK and LAK it has a moment. In r²SCAN and TASK a band edge isn't well defined. In HSE06 and LAK other states lie between the host's edges, so the cell's own gap is narrower.", "HSE06": 0.015, "LAK": 0.006}], "agreement": {"margin": 0.01, "all methods": {"on_each_member's_sign": {"agree": 2, "disagree": 0, "too_close_to_tell": 1}, "on_each_pair's_order": {"agree": 2, "disagree": 0}}, "TASK against LAK": {"on_each_member's_sign": {"agree": 2, "disagree": 0}, "on_each_pair's_order": {"agree": 1, "disagree": 0}, "mean_difference": -0.011, "mean_absolute_difference_as_percent_of_the_mean_size": 20.8, "mean_absolute_difference_in_changes_between_members_as_percent_of_their_mean_size": 22.2}, "HSE06 against LAK": {"on_each_member's_sign": {"agree": 1, "disagree": 0, "too_close_to_tell": 1}, "on_each_pair's_order": {"agree": 1, "disagree": 0}, "mean_difference": 0.004, "mean_absolute_difference_as_percent_of_the_mean_size": 14.7, "mean_absolute_difference_in_changes_between_members_as_percent_of_their_mean_size": 17.9}}}, {"quantity": "the change in the gap once the lattice is free, in eV", "methods_and_checks": ["Plane-wave PAW calculations in VASP 6.6.1 (our patched build) of ordered supercells with the undoped lattice, on r²SCAN's structures (with rVV10 in a layered host), with no spin–orbit coupling. Our own script unfolds their bands onto the host's. None of these functionals has the carriers' dynamical screening, which narrows a real doped crystal's gap, and only the hybrid has part of their exchange. The gap's narrowing by carriers missed our check: for Si in β-Ga₂O₃ and Zn in GaAs, HSE06 gave only about 12% of that inferred from measurements, and the meta-GGAs about 5%. For 11 isovalent dopants in tetrahedral hosts and In₂O₃, HSE06's change of gap, with the lattice free, always had the measured sign, and a median error of 0.02 eV, or 18% (15 to 34% in the meta-GGAs). It missed our check on the differences between one host's dopants. The array's shape matters. For 147 dopants in two shapes of cell, scaled to one concentration, r²SCAN's change of gap differed by a median of 0.012 eV (28% of it), and for one in ten by over 0.04 eV, or more than its own size. The edges are the host's own, at Γ and at Γ, and each is the mean of any states that the dopant splits, at one k-point of the cell. Its own states, a split-off one or another valley may lie further into the gap. To that is added the undoped host's change of gap, in r²SCAN, under the strain that would free the doped cell."], "members": [{"member": "1.39% of the N sites (6.7×10²⁰ cm⁻³)", "note": "It lowers its site's symmetry to the point group m. In r²SCAN, TASK and LAK it has a moment. In r²SCAN, TASK and LAK other states lie between the host's edges, so the cell's own gap is narrower.", "r²SCAN": -0.026, "TASK": -0.044, "LAK": -0.035}, {"member": "2.78% of the N sites (1.3×10²¹ cm⁻³)", "note": "It lowers its site's symmetry to the point group m. In HSE06, r²SCAN, TASK and LAK it has a moment. In r²SCAN a band edge isn't well defined. In HSE06, TASK and LAK other states lie between the host's edges, so the cell's own gap is narrower.", "HSE06": -0.099, "TASK": -0.111, "LAK": -0.097}, {"member": "6.25% of the N sites (3.0×10²¹ cm⁻³)", "note": "In HSE06, r²SCAN, TASK and LAK it has a moment. In r²SCAN and TASK a band edge isn't well defined. In HSE06 and LAK other states lie between the host's edges, so the cell's own gap is narrower.", "HSE06": -0.347, "LAK": -0.357}], "agreement": {"margin": 0.01, "all methods": {"on_each_member's_sign": {"agree": 3, "disagree": 0}, "on_each_pair's_order": {"agree": 2, "disagree": 0}}, "TASK against LAK": {"on_each_member's_sign": {"agree": 2, "disagree": 0}, "on_each_pair's_order": {"agree": 1, "disagree": 0}, "mean_difference": -0.0115, "mean_absolute_difference_as_percent_of_the_mean_size": 17.4, "mean_absolute_difference_in_changes_between_members_as_percent_of_their_mean_size": 8.1}, "HSE06 against LAK": {"on_each_member's_sign": {"agree": 2, "disagree": 0}, "on_each_pair's_order": {"agree": 1, "disagree": 0}, "mean_difference": 0.004, "mean_absolute_difference_as_percent_of_the_mean_size": 2.6, "mean_absolute_difference_in_changes_between_members_as_percent_of_their_mean_size": 4.6}}}, {"quantity": "the lattice's mean linear strain over the dopants' density, in Å³", "methods_and_checks": ["r²SCAN in VASP 6.6.1 (our patched build): the stress of an ordered supercell, relaxed at the undoped lattice, over the host's stiffness. Against measured lattices, for 17 dopants in Si, Ge, diamond, GaAs, GaSb and two oxides, the median error in the strain over the dopants' density was 0.25 Å³, or 9%, with every sign right, which passed our check. In those oxides, Nb's in SrTiO₃ was 1% too large, and Sn's in In₂O₃ 37% too small. It has no layered host."], "members": [{"member": "1.39% of the N sites (6.7×10²⁰ cm⁻³)", "note": "It lowers its site's symmetry to the point group m. In r²SCAN, TASK and LAK it has a moment. In r²SCAN, TASK and LAK other states lie between the host's edges, so the cell's own gap is narrower.", "r²SCAN": 4.86}, {"member": "2.78% of the N sites (1.3×10²¹ cm⁻³)", "note": "It lowers its site's symmetry to the point group m. In HSE06, r²SCAN, TASK and LAK it has a moment. In r²SCAN a band edge isn't well defined. In HSE06, TASK and LAK other states lie between the host's edges, so the cell's own gap is narrower.", "r²SCAN": 4.88}, {"member": "6.25% of the N sites (3.0×10²¹ cm⁻³)", "note": "In HSE06, r²SCAN, TASK and LAK it has a moment. In r²SCAN and TASK a band edge isn't well defined. In HSE06 and LAK other states lie between the host's edges, so the cell's own gap is narrower.", "r²SCAN": 4.86}]}]}